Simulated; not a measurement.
{"formula": "LiUN2", "space_group": "I4_1/amd", "property": "orbital make-up of the electronic states", "method": {"name": "r²SCAN, with Löwdin's projections of the states", "program": "our DFT code", "known_error": "In our tests on 61 crystals, our DFT code and VASP agreed within 0.05 eV on a centre and 1 point on a share nine times in ten, but another choice of orbitals often changes a share by 10 to 60% of itself, and typically moves a centre by 0.1 eV, or by 0.3 for an early metal's d and 0.7 for a metal's p."}, "notes": ["Our DFT code projects the states on free atoms' orbitals, made orthogonal by Löwdin's method, and our own script averages over energy, so counts and shares are approximate.", "A shell's centre is the mean energy of the middle 80% of its filled states, over all its element's atoms, and its marks are the means around their 10% and 90% points. Its count includes its share of the bonds, so a formally empty shell has one too.", "What a shell has below the lowest energy that is counted, as in the 2s bands of N, O and F, is left out, so its count can be short.", "Energies are from the valence-band top, and states are counted down to −12 eV. A shell may have gaps between its marks, so its centre is a mean and needn't be a level. Weight in a distant band can pull a mark far out, and the centre too.", "In reality the 5f states of U are much changed by spin–orbit coupling and by correlation, which are left out, so their figures are only a rough guide.", "The shares of the highest filled and the lowest empty state are means over any states that are degenerate with them. Those within 0.3 eV can differ, since a flatter band nearby can outweigh that state.", "The rest of the states lies in shells that aren't named, such as most elements' outer s, or in no orbital, as between the atoms. Most metals' empty p shells aren't projected on, so their neighbours' counts and shares take in part of that weight.", "The d shell of U is wide enough to take in part of the neighbours' states, so its weight in the filled states can be too high.", "The remaining notes are on the crystal's structure and ground state.", "A partly filled 5f shell has several states in r²SCAN, and a calculation can end in one that is up to 0.1 eV per atom above the lowest, with another gap and another ranking of the magnetic orders. In our tests against measurement, r²SCAN bound U₂N₃ too strongly, by 0.12 to 0.15 eV per atom, though it had UN's formation energy right.", "The ground state's moments on uranium are the spins alone, without the orbital moments that spin–orbit coupling brings. The real moments on uranium, and their order, may be quite different, or they may vanish.", "r²SCAN puts the filled 5f levels of uranium too high and the empty ones too low, so the real gap may be much wider than r²SCAN's.", "With spin–orbit coupling a gap in r²SCAN is usually too narrow, so it needn't be nearer the real one than the gap without.", "r²SCAN can choose the wrong magnetic order, or give one to a crystal that really has none."], "values": {"filled_shells": {"U 6d": {"electrons_per_atom": 1.9, "centre_eV": -4.09, "lower_mark_eV": -5.1, "upper_mark_eV": -2.5}, "U 5f": {"electrons_per_atom": 2.6, "centre_eV": -1.87, "lower_mark_eV": -3.8, "upper_mark_eV": -0.3}, "N 2p": {"electrons_per_atom": 3.9, "centre_eV": -3.36, "lower_mark_eV": -4.8, "upper_mark_eV": -2.1}}, "shares_within_0.3_eV_of_the_valence_band_top_percent": {"U 5f": 89, "N 2p": 10, "U 6d": 1, "the rest": 1}, "shares_within_0.3_eV_of_the_conduction_band_bottom_percent": {"U 5f": 88, "U 6d": 7, "N 2p": 3, "the rest": 2}, "shares_of_the_highest_filled_state_percent": {"U 5f": 83, "N 2p": 16, "U 6d": 1, "the rest": 1}, "shares_of_the_lowest_empty_state_percent": {"U 5f": 92, "U 6d": 4, "N 2p": 1, "the rest": 2}}, "structure": {"origin_choice": 2, "cell": {"a": 4.39, "c": 11.083}, "sites": [["Li", "4a", 0, 0.75, 0.125], ["U", "4b", 0, 0.25, 0.375], ["N", "8e", 0, 0.25, 0.167]], "relaxed_in": "r²SCAN", "starting_structure": "a measured one from the Crystallography Open Database"}, "ground_state": {"method": "r²SCAN", "program": "our DFT code", "energy_above_hull_meV_per_atom": 0, "magnetic_order": "antiferromagnetic"}, "run_times": {"this_property": ["Our DFT code, r²SCAN single point with density of states (8 atoms, 7×7×7 k-mesh, 14×14×14 k-mesh for the density of states, spin-polarised): 32 s on 16 vCPUs (AMD EPYC)."]}}